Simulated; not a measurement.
{"formula": "LuAuSn", "space_group": "F-43m", "property": "Bader charges", "method": {"name": "r²SCAN, with Bader's analysis of the density", "program": "our DFT code", "known_error": "In our tests on over 100 crystals, our DFT code's and VASP's mean charges of an element differed by 0.01 e in the median, and by about 0.3 e at most, in perchlorates, where our DFT code's match a calculation with all the electrons."}, "notes": ["A Bader charge is not an oxidation state: in a salt it's usually smaller, and in an alloy it also counts how the atoms share the space.", "Our own script averages the atoms' charges, and gives any maximum of the density on a bond between two like atoms of a non-metal or metalloid to those atoms.", "The values leave out spin–orbit coupling.", "The remaining notes are on the crystal's structure and ground state.", "In an intermetallic compound, boride, carbide or silicide of a transition metal, the gap in r²SCAN can be too wide as well as too narrow."], "values": {"mean_charges_e": {"Lu": 1.73, "Au": -1.61, "Sn": -0.12}, "mean_basin_volumes_Å3": {"Lu": 15.8, "Au": 28.5, "Sn": 27.7}}, "structure": {"cell": {"a": 6.603}, "sites": [["Lu", "4a", 0, 0, 0], ["Au", "4c", 0.25, 0.25, 0.25], ["Sn", "4b", 0.5, 0.5, 0.5]], "relaxed_in": "r²SCAN", "starting_structure": "a measured one from the Crystallography Open Database"}, "ground_state": {"method": "r²SCAN", "program": "our DFT code", "energy_above_hull_meV_per_atom": 0, "magnetic_order": "none"}, "run_times": {"this_property": ["Our DFT code, r²SCAN single point with Bader charges (3 atoms, 14×14×14 k-mesh): 8 s on 4 vCPUs (AMD EPYC)."]}}